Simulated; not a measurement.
{"formula": "Zr3GaC", "space_group": "Cmcm", "property": "electron–phonon coupling and superconductivity", "method": {"name": "Harmonic phonons and their coupling to the electrons by linear response in r²SCAN, without spin–orbit coupling, and then the isotropic Eliashberg equations, with an assumed μ* of 0.13, the conventional value (arXiv:cond-mat/9604124), which we take at the phonons' root mean square energy", "program": "dft", "known_error": "In our tests on 39 superconductors it gave 0.3 to 5.5 times the measured transition temperature, and typically 1.3 times, on 20 its λ was typically 1.5 times the value inferred from experiment, and a few metals that hardly superconduct, or don't, got transitions of up to 12 K."}, "notes": ["The mesh of phonons stands for a supercell 12 Å wide. The electrons' smearing of 0.4 eV, with which the phonons were calculated, can hide a weak charge-density wave. For the sums over the Fermi surface, the phonons and their coupling were interpolated onto a much denser mesh.", "With an eighth of the points on the mesh for the Fermi surface, λ comes out within 1%, and the transition within 0.1 K. The full mesh's density of states is within 3% of the converged one. The phonons' own mesh wasn't refined. At q = (0, 0, 0.5), q = (0, 1, 0), q = (0.5, 0.5, 0) and q = (0.5, 0.5, 0.5) in the reciprocal axes of the cell that is given, where a distortion would double the primitive cell, the phonons are merely interpolated, so an instability there could be missed.", "Our own script gets the gap at 0 K, which is Δ and not 2Δ, from the isotropic transition by Mitrović's fit, the coherence length from that gap, and the penetration depth from λ and the plasma energy, as means over directions for a crystal without defects."], "caution": "Some of these results are doubtful; see the notes after them.", "structure": {"cell": {"a": 3.424, "b": 11.528, "c": 9.026}, "sites": [["Zr", "4c", 0, 0.0501, 0.25], ["Zr", "8f", 0, 0.3718, 0.0472], ["Ga", "4c", 0, 0.7479, 0.25], ["C", "4a", 0, 0, 0]], "relaxed_in": "r²SCAN", "starting_structure": "a calculated one from the Alexandria database"}, "values": {"electron_phonon_coupling_lambda": 0.44, "lambda_by_the_element_that_moves": {"Zr": 0.29, "Ga": 0.11, "C": 0.04}, "three_lowest_branches_share_of_lambda_percent": 25, "most_strongly_coupled_share_of_the_zone_that_gives_half_of_lambda_percent": 42, "superconducting_temperature_K": 0.68, "superconducting_temperature_at_other_mu_star_K": {"0.10": 1.4, "0.16": 0.29}, "superconducting_temperature_anisotropic_K": 0.76, "superconducting_temperature_by_mcmillans_formula_K": 0.77, "superconducting_temperature_by_allen_and_dynes_formula_K": 0.79, "superconducting_gap_meV": 0.1, "london_penetration_depth_nm": 63, "coherence_length_nm": 550, "sommerfeld_coefficient_with_phonon_enhancement_mJ_per_K2_per_mol_of_formula_units": 11, "states_of_both_spins_at_fermi_level_per_eV_per_atom": 0.62, "plasma_energy_eV": 3.8, "root_mean_square_fermi_speed_1e6_m_per_s": 0.4, "coupling_weighted_logarithmic_mean_phonon_energy_meV": 19, "coupling_weighted_root_mean_square_phonon_energy_meV": 26, "lambda_times_mean_square_phonon_energy_meV2": 290, "phonon_energy_below_which_half_of_lambda_lies_meV": 19, "highest_phonon_energy_meV": 69}, "ground_state": {"method": "r²SCAN", "program": "dft", "energy_above_hull_meV_per_atom": 0, "magnetic_order": "none"}, "notes_on_the_results": {"notes": ["The anisotropic transition temperature is from equations that let the gap vary over the Fermi surface, and follow the density of states away from the Fermi level. At a quarter of that temperature, the middle 90% of the states at the Fermi level have gaps of 0.083 to 0.137 meV, a spread of 48% of their mean. With a transition under 1 K, that spread is unsure, and isn't among the values."]}, "run_times": {"this_property": ["r²SCAN single point, 2 runs (10 atoms): 16 s (81 k-points) and 26 s (576 k-points) on 4 vCPUs.", "r²SCAN relaxation (10 atoms, 288 k-points, 3 steps): 14 s on 16 vCPUs (AMD EPYC).", "r²SCAN DFPT electron–phonon coupling with its ground state, Boltzmann resistivity and Eliashberg equations (10 atoms, 270 k-points, 10-point q-mesh, 5,120-point fine k- and q-mesh): 63 min on 60 vCPUs (Intel Xeon).", "Together these used 63 vCPU-hours."]}}